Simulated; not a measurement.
{"formula": "Cs3ZrOF5", "space_group": "I4mm", "property": "relaxed structure and formation energy", "method": {"name": "r²SCAN", "program": "dft", "known_error": "On oxides and halides in our tests, it missed measured formation enthalpies by 0.07 eV per atom and volumes by 1% on average. Its competing phases and elements may have used any of our builds. Put on one zero, their energies agreed within 0.13 meV per atom in nine of ten, but about one magnetic run in fifty ended in another state."}, "notes": ["A learned potential took the relaxation's first steps, and DFT finished it. No distortion of lower symmetry was looked for, except any that an order of spins or orbitals brings, so the crystal may be unstable against one.", "The hull is built from a list of measured and predicted phases of these elements, in the same method. Most of those were relaxed by a learned potential and then loosely by DFT, which in a few left the potential's cell as it was.", "In our tests the cohesive energies of 22 transition metals missed by 0.4 eV per atom on average, and a compound carries its elements' errors in proportion.", "A label such as Cs1 counts that element's sites, in the structure's order.", "The formation energy is relative to bcc Cs, ω-Zr (lower in r²SCAN than its usual form), O₂ molecules and F₂ molecules.", "Our list of phases has no other structure of this formula, so none was compared.", "The gap of a halide in r²SCAN is typically 25 to 35% too narrow, by our tests."], "structure": {"cell": {"a": 6.87, "c": 9.818}, "sites": [["Cs", "2a", 0, 0, 0], ["Cs", "4b", 0, 0.5, 0.2372], ["Zr", "2a", 0, 0, 0.4869], ["O", "2a", 0, 0, 0.2966], ["F", "2a", 0, 0, 0.7115], ["F", "8c", 0.2108, 0.2108, 0.5149]], "relaxed_in": "r²SCAN", "before_relaxation": {"source": "a calculated one from the Alexandria database", "space_group": "I4mm", "cell": {"a": 6.976, "c": 9.922}, "sites": [["Cs", "2a", 0, 0, 0], ["Cs", "4b", 0, 0.5, 0.2351], ["Zr", "2a", 0, 0, 0.4851], ["O", "2a", 0, 0, 0.295], ["F", "2a", 0, 0, 0.7116], ["F", "8c", 0.211, 0.211, 0.5131]]}}, "values": {"formation_energy_eV_per_atom": -3.331, "energy_above_hull_meV_per_atom": 36, "cohesive_energy_eV_per_atom": 4.83, "band_gap_eV": 5.02, "gap_is_direct": true, "least_direct_gap_eV": 5.02, "density_g_per_cm3": 4.31, "volume_Å3_per_atom": 23.17, "magnetic_order": "none", "dimensions_of_bonding": 3, "is_polar": true, "nearest_neighbours_Å": {"Zr–O": 1.87, "Zr–F": 2.07, "Cs–F": 2.81}, "neighbours": {"Cs1": "5 F (4 at 2.81 and 1 at 2.83 Å) and 1 O at 2.91 Å [CsF₅O octahedron]", "Cs2": "10 F (4 at 3.29, 2 at 3.44 and 4 at 3.67 Å) and 2 O at 3.48 Å [distorted CsF₁₀O₂ cuboctahedron]", "Zr": "1 O at 1.87 Å and 5 F (4 at 2.07 and 1 at 2.20 Å) [ZrOF₅ octahedron, uneven bonds, angles 82 to 98°]", "O": "1 Zr at 1.87 Å and 5 Cs (1 at 2.91 and 4 at 3.48 Å)", "F1": "1 Zr at 2.20 Å and 5 Cs (1 at 2.83 and 4 at 3.44 Å)", "F2": "1 Zr at 2.07 Å and 5 Cs (1 at 2.81, 2 at 3.29 and 2 at 3.67 Å)"}, "lowest_mixture_of_other_formulas": [{"formula": "Cs2ZrF6", "space_group": "P-3m1", "share_of_atoms": 0.45, "formation_energy_eV_per_atom": -3.694, "structure_is_from": "the Materials Project"}, {"formula": "CsF", "space_group": "Fm-3m", "share_of_atoms": 0.4, "formation_energy_eV_per_atom": -2.856, "structure_is_from": "the Materials Project"}, {"formula": "ZrO2", "space_group": "P2_1/c", "share_of_atoms": 0.15, "formation_energy_eV_per_atom": -3.742, "structure_is_from": "the Materials Project"}], "energy_above_that_mixture_meV_per_atom": 36}, "notes_on_the_results": {"notes": ["No moments survive from a start with parallel spins.", "The band gap is direct, at Γ. The valence bands are as high at the zone-boundary point k = (0.5, 0.5, 0), to within 0.01 eV. Here k is in the reciprocal axes of the conventional cell."]}, "run_times": {"relaxation_and_ground_state": ["The learned potential PET-MAD, first guess at the structure, which DFT may not use (10 atoms): 14 s on 4 vCPUs (AMD EPYC).", "r²SCAN single point, 2 runs (10 atoms): 20 s (200 k-points) and 22 s (75 k-points, spin-polarised) on 4 vCPUs (Intel Xeon).", "r²SCAN relaxation (10 atoms, 75 k-points, 5 steps): 16 s on 4 vCPUs (Intel Xeon).", "r²SCAN single point with band energies, 2 runs (10 atoms, 75 k-points): 10 s (bands at 10 k-points) and 20 s (bands at 35 k-points) on 4 vCPUs (Intel Xeon).", "Together these used 6.8 vCPU-minutes."]}}